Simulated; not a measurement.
{"formula": "MgCdGe2P4", "space_group": "I-4", "property": "pair of antisites", "of": {"defect": "Cd and Mg on each other's sites", "charge": 0}, "method": {"name": "r²SCAN supercell, relaxed in a fixed cell", "program": "dft", "known_error": "It wasn't checked against measurement; in our tests larger cells changed it by up to 0.52 eV, and may change it by more where the two atoms aren't neighbours or leave their sites."}, "notes": ["Two nearby atoms of unlike elements, from among Cd, Ge and Mg, were exchanged in a supercell of 64 atoms that repeats every 11.5 Å, and all atoms were relaxed in the fixed cell.", "Only the neutral defect was calculated, though in a crystal with a gap a charged one may cost less.", "An element's sites are numbered in the order in which the structure lists them.", "The remaining notes are on the crystal's structure and ground state.", "The gap in r²SCAN is typically 20 to 30% too narrow, by our tests."], "values": {"energy_to_exchange_two_nearby_atoms_eV": 0.02}, "structure": {"cell": {"a": 5.76, "c": 10.725}, "sites": [["Mg", "2a", 0, 0, 0], ["Cd", "2c", 0, 0.5, 0.25], ["Ge", "2b", 0, 0, 0.5], ["Ge", "2d", 0, 0.5, 0.75], ["P", "8g", 0.218, 0.2529, 0.6233]], "relaxed_in": "r²SCAN", "starting_structure": "a calculated one from the Open Quantum Materials Database"}, "ground_state": {"method": "r²SCAN", "program": "dft", "energy_above_hull_meV_per_atom": 0, "magnetic_order": "none"}, "notes_on_the_results": {"notes": ["The cheapest pair is Cd–Mg (3.93 Å), whose exchange takes 0.02 eV.", "The mean distance to the atoms that were nearest to each site goes from 2.57 to 2.54 Å with Mg on Cd's site (4 P) and from 2.53 to 2.56 Å with Cd on Mg's site (4 P).", "The crystal's gap in r²SCAN is 1.76 eV, and the swap leaves no level deep in it, and no free electrons or holes.", "A learned potential (PET-OMat) gave DFT its first guess, and found no other low minimum by pushing the atoms around this pair, leaving aside any in which it goes back. Further pairs were relaxed only with that potential, which puts Ge1–Mg (4.07 Å), Ge2–Mg (3.93 Å), Cd–Ge2 (4.07 Å) and Cd–Ge1 (3.93 Å) higher, though it can misrank them."]}, "run_times": {"this_property": ["The learned potential PET-OMat, relaxations of a supercell with an antisite pair (64 atoms, 5 defect positions): 22 s on 16 vCPUs (Intel Xeon).", "r²SCAN relaxation in a fixed cell, 2 runs (64 atoms, 9 k-points, 4 steps): 31 to 36 s each on 16 vCPUs (AMD EPYC).", "r²SCAN single point, 3 runs (64 atoms): from 46 s (16 k-points) to 57 s (9 k-points, spin-polarised) on 16 vCPUs (AMD EPYC), summing to 2.5 min.", "r²SCAN single point, 2 runs (8 atoms): 9 s (72 k-points) and 12 s (128 k-points) on 4 vCPUs (AMD EPYC).", "Together these used 66 vCPU-minutes.", "Its runs, timed or not, include those on the perfect crystal."]}}